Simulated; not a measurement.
{"formula": "ZnInCrSe4", "space_group": "Imma", "property": "electric field gradients and quadrupole couplings", "method": {"name": "r²SCAN", "program": "dft", "known_error": "In our tests on 74 crystals, none a known magnet or with a U, 83 quadrupole couplings lay typically 10% from the measured ones, but small ones can be far off, and in four salts with nearly degenerate d orbitals Fe's Mössbauer splittings were mostly 1.6 to 3 times too large."}, "notes": ["The gradients are for atoms at rest. Vzz is the tensor's principal value of largest size. A coupling is the size of eQVzz/h, for the isotope's tabulated quadrupole moment Q (Stone, IAEA, INDC(NDS)-0833, 2021). A site's number counts its element's sites in the structure's order.", "Spin–orbit coupling is left out, which can move the gradients at and beside In. In our tests it moved some heavy elements' by next to nothing, and Bi's in Bi₂Se₃ by over half.", "The gradients are those of the magnetic state, whose order, uneven filling of the orbitals or slight distortion can give a site a gradient or an asymmetry that the structure's symmetry forbids. Where it makes a site's atoms differ, the largest is given. An NQR line leaves out the hyperfine field of that order, which would split it.", "The remaining notes are on the crystal's structure and ground state.", "r²SCAN can choose the wrong magnetic order, or give one to a crystal that really has none."], "caution": "Some of these results are doubtful; see the notes after them.", "structure": {"cell": {"a": 7.636, "b": 7.681, "c": 10.932}, "sites": [["Zn", "4e", 0, 0.25, 0.6231], ["In", "4a", 0, 0, 0], ["Cr", "4c", 0.25, 0.25, 0.25], ["Se", "8h", 0, 0.0223, 0.2505], ["Se", "8i", 0.2474, 0.25, 0.0161]], "relaxed_in": "r²SCAN", "starting_structure": "a calculated one from the Alexandria database"}, "values": {"sites": {"Zn": {"Vzz_1e21_V_per_m2": 0.21, "asymmetry": 0.97, "isotope": "67Zn", "quadrupole_coupling_size_MHz": 0.634, "highest_NQR_line_MHz": 0.169}, "In": {"Vzz_1e21_V_per_m2": 2.79, "asymmetry": 0.01, "Vzz_axis": "at 81° to its shortest bond (to Se)", "isotope": "115In", "quadrupole_coupling_size_MHz": 52.1, "highest_NQR_line_MHz": 8.69}, "Cr": {"Vzz_1e21_V_per_m2": -1.0, "asymmetry": 0.51, "isotope": "53Cr", "quadrupole_coupling_size_MHz": 3.61, "highest_NQR_line_MHz": 1.88}, "Se1": {"Vzz_1e21_V_per_m2": 7.56, "asymmetry": 0.14}, "Se2": {"Vzz_1e21_V_per_m2": 6.09, "asymmetry": 0.67}}}, "ground_state": {"method": "r²SCAN", "program": "dft", "energy_above_hull_meV_per_atom": 43, "magnetic_order": "antiferromagnetic"}, "notes_on_the_results": {"notes": ["Among the atoms of In, Vzz lies along 2 different directions.", "By Löwdin's projections, In's p orbital along the axis of Vzz holds 0.54 electrons, and the two across it 0.55 each on average. These counts move charge from anions to cations, so they compare only between sites with like neighbours, and to about 0.03 electron. In our tests an imbalance of under 0.2 electron followed the gradient poorly.", "Where the asymmetry is near 1, Vzz's sign and axis say little.", "The remaining notes are on the crystal's structure and ground state.", "Without a U, the gap in r²SCAN of a compound with moments on an open d shell can be several times too narrow."]}, "run_times": {"this_property": ["r²SCAN single point with electric field gradients (28 atoms, 64 k-points, spin-polarised): 52 s on 16 vCPUs (AMD EPYC).", "r²SCAN single point (28 atoms, 64 k-points, spin-polarised): 65 s on 16 vCPUs (AMD EPYC).", "Together these used 31 vCPU-minutes."]}}